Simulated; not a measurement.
{"formula": "Ra2La2Mn4O11", "space_group": "Cmmm", "property": "altermagnetism and spin splitting", "method": {"name": "r²SCAN+U (U = 1.7 eV on Mn)", "program": "dft", "known_error": "Its classing of a given order agreed with a second analysis for all 137 antiferromagnets in our tests, so it is as sure as the calculated order and structure."}, "notes": ["The values leave out spin–orbit coupling.", "The remaining notes are on the crystal's structure and ground state.", "Nearly all the compounds of Ra from which the hull is built are copies of like elements' compounds, so a missing competing phase is likelier than usual.", "In our tests on oxides, the gap in r²SCAN with a U missed measured ones by 0.5 eV on average, and was about as often too wide as too narrow.", "r²SCAN+U can choose the wrong magnetic order, or give one to a crystal that really has none."], "values": {"is_altermagnet": false, "largest_spin_moment_within_a_sphere_μB": 3.32}, "structure": {"cell": {"a": 8.299, "b": 15.607, "c": 3.893}, "sites": [["Ra", "4e", 0.25, 0.25, 0], ["La", "4g", 0.2672, 0, 0], ["Mn", "4j", 0, 0.1185, 0.5], ["Mn", "4j", 0, 0.3761, 0.5], ["O", "2c", 0.5, 0, 0.5], ["O", "4i", 0, 0.0944, 0], ["O", "4i", 0, 0.3848, 0], ["O", "4j", 0, 0.2544, 0.5], ["O", "8q", 0.2285, 0.1047, 0.5]], "relaxed_in": "r²SCAN+U (U = 1.7 eV on Mn)", "starting_structure": "a guess, made by putting other elements into another crystal's structure, with its cell estimated from like compounds, by learned potentials and a fit to DFT's volumes"}, "ground_state": {"method": "r²SCAN+U", "program": "dft", "energy_above_hull_meV_per_atom": 0, "magnetic_order": "antiferromagnetic"}, "notes_on_the_results": {"notes": ["In the calculated order, spins are opposed in all of the Mn1–Mn1 pairs at 3.70 Å and in all of the Mn2–Mn2 pairs at 3.87 Å. An element's sites are numbered as they come in the structure. The real crystal's pattern can be another.", "It isn't an altermagnet, since a translation takes one spin's atoms to the other's, which makes the two spins' bands the same at every k-point. None of the orders that were searched is one."]}}